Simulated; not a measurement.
{"formula": "GaOCl", "space_group": "Pmmn", "property": "phonon spectrum", "method": {"name": "harmonic phonons by finite displacements in r²SCAN+rVV10", "program": "The DFT code for the forces and phonopy 4.13 for the interpolation, with our own scripts for the force constants and sums", "known_error": "In our tests of r²SCAN on insulators without moments, the highest optical frequency at Γ, without any longitudinal shift, was typically 1.3% from the measured one (91 crystals) and the entropy at 298 K 1.2% (62), with nine in ten within about 6 and 4%, but one soft polar mode was 30% too low."}, "notes": ["The force constants are from frozen waves at 14 distinct wavevectors, on a superlattice that is at least 14 Å across.", "The LO–TO splitting is from Born charges and ε∞ found by perturbation theory with r²SCAN.", "The sums over the modes are given whether or not the crystal survives to each temperature, and leave out anharmonicity and thermal expansion.", "An instability between the calculated wavevectors could be missed, as could a weak one to a uniform strain.", "The Debye temperature is that of a Debye spectrum with the same mean frequency, and can lie far from the usual one, which rests on the sound waves.", "The dispersion's lines are in the reciprocal axes of the conventional cell, and run from Γ up to the wave that doubles the primitive cell. A point with * is interpolated, which is least sure for the lowest branches, and can make a real mode imaginary. At ζ = 0 the longitudinal modes have their shift for that direction.", "Wavevectors q are in the reciprocal axes of the conventional cell.", "The remaining notes are on the crystal's structure and ground state.", "The gap in r²SCAN+rVV10 is typically 20 to 30% too narrow, by our tests."], "structure": {"origin_choice": 2, "cell": {"a": 3.245, "b": 3.725, "c": 7.871}, "sites": [["Ga", "2a", 0.25, 0.25, 0.1141], ["O", "2b", 0.25, 0.75, 0.0497], ["Cl", "2b", 0.25, 0.75, 0.6722]], "relaxed_in": "r²SCAN+rVV10", "starting_structure": "a calculated one from the Alexandria database"}, "values": {"has_imaginary_modes": false, "highest_frequency_cm-1": 748, "optical_frequencies_at_gamma_cm-1": [110, 111, 124, 181, 199, 204, 225, 240, 319, 347, 426, 451, 502, 531, 748], "frequencies_at_zone_boundary_cm-1": {"q = (0, 0, 1/2)": [25, 27, 40, 101, 102, 130, 189, 193, 197, 225, 240, 344, 348, 426, 451, 531, 569, 748], "q = (1/2, 0, 0)": [89, 89, 133, 133, 180, 180, 204, 204, 282, 282, 294, 294, 396, 396, 503, 503, 654, 654], "q = (1/2, 0, 1/2)": [89, 89, 133, 133, 180, 180, 200, 200, 276, 276, 301, 301, 396, 396, 503, 503, 654, 654], "q = (0, 1/2, 0)": [100, 100, 114, 114, 146, 146, 189, 189, 279, 279, 342, 342, 368, 368, 409, 409, 703, 703], "q = (0, 1/2, 1/2)": [100, 100, 105, 105, 153, 153, 189, 189, 279, 279, 341, 341, 368, 368, 408, 408, 703, 703], "q = (1/2, 1/2, 0)": [110, 110, 137, 137, 182, 182, 262, 262, 275, 275, 297, 297, 341, 341, 420, 420, 689, 689], "q = (1/2, 1/2, 1/2)": [112, 112, 135, 135, 182, 182, 265, 265, 275, 275, 297, 297, 338, 338, 421, 421, 688, 688]}, "dispersion_cm-1": {"(ζ, 0, 0)": {"ζ = 0": [0, 0, 0, 110, 111, 124, 195, 199, 204, 225, 319, 347, 426, 449, 451, 502, 531, 748], "ζ = 1/8*": [32, 51, 82, 107, 123, 140, 198, 214, 214, 222, 314, 335, 412, 445, 468, 498, 542, 741], "ζ = 1/4": [68, 87, 100, 129, 143, 178, 189, 213, 245, 249, 307, 307, 401, 425, 489, 497, 570, 723], "ζ = 3/8*": [91, 92, 105, 148, 156, 194, 198, 204, 269, 277, 289, 301, 397, 404, 501, 501, 610, 693], "ζ = 1/2": [89, 89, 133, 133, 180, 180, 204, 204, 282, 282, 294, 294, 396, 396, 503, 503, 654, 654]}, "(0, ζ, 0)": {"ζ = 0": [0, 0, 0, 110, 111, 137, 181, 199, 204, 225, 240, 319, 347, 426, 451, 502, 680, 748], "ζ = 1/8*": [12, 44, 64, 111, 116, 137, 184, 199, 212, 240, 247, 319, 348, 414, 445, 492, 685, 743], "ζ = 1/4*": [48, 75, 110, 110, 128, 143, 188, 198, 231, 269, 274, 322, 348, 395, 430, 467, 692, 730], "ζ = 3/8*": [86, 91, 106, 122, 139, 150, 188, 193, 259, 282, 320, 335, 343, 395, 405, 436, 696, 715], "ζ = 1/2": [100, 100, 114, 114, 146, 146, 189, 189, 279, 279, 342, 342, 368, 368, 409, 409, 703, 703]}, "(0, 0, ζ)": {"ζ = 0": [0, 0, 0, 110, 111, 124, 181, 199, 204, 225, 240, 343, 347, 426, 451, 531, 569, 748], "ζ = 1/8*": [9, 10, 15, 108, 109, 126, 182, 198, 203, 225, 240, 344, 347, 426, 451, 531, 569, 748], "ζ = 1/4*": [18, 19, 28, 105, 106, 128, 184, 197, 201, 225, 240, 344, 347, 426, 451, 531, 569, 748], "ζ = 3/8*": [23, 25, 37, 102, 103, 129, 187, 195, 198, 225, 240, 344, 348, 426, 451, 531, 569, 748], "ζ = 1/2": [25, 27, 40, 101, 102, 130, 189, 193, 197, 225, 240, 344, 348, 426, 451, 531, 569, 748]}}, "density_of_states": {"bin_width_cm-1": 40, "percent_of_modes": [1, 3, 12, 12, 8, 7, 9, 13, 8, 4, 7, 3, 2, 0, 0, 1, 2, 6, 2]}, "mean_frequency_cm-1": 296, "mean_frequency_by_element_cm-1": {"Ga": 216, "O": 470, "Cl": 202}, "debye_temperature_of_the_mean_frequency_K": 568, "widest_gap_cm-1": 0, "zero_point_energy_meV_per_atom": 55.1, "vibrational_free_energy_meV_per_atom": {"50 K": 55, "100 K": 53, "200 K": 41, "298 K": 21, "600 K": -78, "1000 K": -267}, "vibrational_entropy_J_per_K_mol_atoms": {"50 K": 1.7, "100 K": 6.2, "200 K": 15.6, "298 K": 23.2, "600 K": 38.9, "1000 K": 51.2}, "isochoric_heat_capacity_J_per_K_mol_atoms": {"50 K": 3.7, "100 K": 9.9, "200 K": 17.3, "298 K": 20.6, "600 K": 23.6, "1000 K": 24.4}, "isochoric_specific_heat_at_298_K_J_per_g_K": 0.509, "mean_on_site_force_constant_N_per_m": {"Ga": 240, "O": 235, "Cl": 103}, "rms_displacement_along_one_axis_at_298_K_Å": {"Ga": 0.084, "O": 0.088, "Cl": 0.111}, "rms_displacement_along_one_axis_at_0_K_Å": {"Ga": 0.039, "O": 0.053, "Cl": 0.055}, "rms_displacement_by_axis_at_298_K_Å": {"Ga": {"a": 0.073, "b": 0.068, "c": 0.105}, "O": {"a": 0.083, "b": 0.07, "c": 0.106}, "Cl": {"a": 0.086, "b": 0.138, "c": 0.102}}}, "ground_state": {"method": "r²SCAN+rVV10", "program": "dft", "energy_above_hull_meV_per_atom": 4, "magnetic_order": "none"}, "notes_on_the_results": {"notes": ["The optical frequencies at Γ are without the shift of the longitudinal modes, which takes none above the highest.", "The zone's boundary is listed only where a wave doubles the cell. The softest mode there has 62% of its kinetic energy on Ga, 24% on Cl and 14% on O, and moves the atoms mostly along b.", "The spectrum has no gap wider than 6 cm⁻¹."]}, "run_times": {"this_property": ["r²SCAN+rVV10 single point, 28 runs: from 8 s (6 atoms, 128 k-points) to 30 s (12 atoms, 64 k-points) on 4 vCPUs, summing to 8.6 min.", "r²SCAN+rVV10 single point, 32 runs: from 6 s (24 atoms, 32 k-points) to 15 s (48 atoms, 16 k-points) on 16 vCPUs, summing to 5.3 min.", "r²SCAN DFPT permittivity and Born charges with their ground state (6 atoms, 100 k-points, further k-points of its own for the field's response): 15 s on 4 vCPUs (AMD EPYC).", "phonopy, phonon spectrum and thermal properties from given force constants (6 atoms): 2 s on 4 vCPUs (AMD EPYC).", "phonopy, phonon density of states from given force constants (6 atoms): 2 s on 4 vCPUs (AMD EPYC).", "phonopy, phonon dispersion from given force constants (6 atoms): 2 s on 4 vCPUs (AMD EPYC).", "Together these used 2.0 vCPU-hours."]}}